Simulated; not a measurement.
{"formula": "CuPSe4", "space_group": "C2/c", "property": "Seebeck coefficient against doping and temperature", "of": {"carriers": "holes"}, "method": {"name": "Boltzmann equation at a constant relaxation time, on r²SCAN's bands with spin–orbit coupling and without rVV10", "program": "The DFT code and BoltzTraP2 26.3.1", "known_error": "In our tests on 18 doped crystals with gaps under 1 eV in r²SCAN, it missed 76 measured coefficients by 24 μV/K in the median, and nine in ten by under 100."}, "notes": ["BoltzTraP2 interpolated the bands from 599 k-points that symmetry leaves distinct, and misses further points near the edges by about 2 meV.", "Each mass is that of one parabolic band with as many holes and the same conductivity or Seebeck coefficient. Those are of the holes alone, and count the undoped crystal's own among them.", "The values without an axis are for grains of all orientations side by side. In so low a symmetry the axes are the conductivity's principal ones, which are found anew at each doping and temperature.", "While one sign of carrier conducts, the coefficient depends on how the relaxation time changes with energy, and not on its length. The second set of values has scattering in proportion to the density of states, which in doped crystals missed measurements by more, nearly always falling short, and sometimes had the wrong sign.", "Doping only moves the Fermi level in the static crystal's bands, which is crude at 10²¹ per cm³. Phonon drag and polarons are left out, and whether the crystal can be so doped or so heated isn't calculated.", "The remaining notes are on the crystal's structure and ground state.", "r²SCAN+rVV10 puts Cu's and Ag's filled d levels too high, so such a compound's gap is typically 0.6 to 1.1 eV too narrow, and can close."], "caution": "Some of these results are doubtful; see the notes after them.", "values": {"net_doping_per_cm3": [1e+18, 1e+19, 1e+20, 1e+21], "seebeck_coefficient_microvolt_per_K": {"300 K": [668, 470, 278, 108], "600 K": [308, 547, 358, 167], "900 K": [-234, -20, 374, 206]}, "seebeck_coefficient_with_scattering_by_density_of_states_microvolt_per_K": {"300 K": [583, 386, 198, 52], "600 K": [42, 480, 299, 121], "900 K": [-349, -211, 308, 173]}, "seebeck_coefficient_by_axis_microvolt_per_K": {"best conducting": {"300 K": [670, 472, 280, 112], "600 K": [567, 555, 360, 168], "900 K": [-419, -234, 393, 204]}, "second": {"300 K": [655, 458, 263, 90], "600 K": [310, 528, 338, 146], "900 K": [-239, 301, 355, 187]}, "third": {"300 K": [698, 500, 305, 130], "600 K": [-96, 557, 388, 196], "900 K": [222, -31, 351, 236]}}, "conductivity_over_relaxation_time_1e18_per_ohm_m_s": {"300 K": [0.013, 0.13, 1.3, 10], "600 K": [0.014, 0.088, 0.86, 7.4], "900 K": [0.23, 0.2, 0.67, 5.9]}, "conductivity_over_relaxation_time_by_axis_1e18_per_ohm_m_s": {"best conducting": {"300 K": [0.02, 0.2, 2.0, 16], "600 K": [0.018, 0.14, 1.4, 12], "900 K": [0.34, 0.26, 1.0, 9.3]}, "second": {"300 K": [0.014, 0.14, 1.4, 9.7], "600 K": [0.013, 0.082, 0.8, 6.4], "900 K": [0.2, 0.18, 0.57, 4.8]}, "third": {"300 K": [0.0052, 0.052, 0.51, 4.8], "600 K": [0.011, 0.044, 0.43, 4.0], "900 K": [0.14, 0.17, 0.4, 3.6]}}, "undoped_seebeck_coefficient_microvolt_per_K": {"600 K": -337, "900 K": -254}, "undoped_seebeck_coefficient_with_scattering_by_density_of_states_microvolt_per_K": {"600 K": -490, "900 K": -359}, "undoped_seebeck_coefficient_by_axis_microvolt_per_K": {"best conducting": {"600 K": -604, "900 K": -428}, "second": {"600 K": -321, "900 K": -259}, "third": {"600 K": 246, "900 K": 201}}, "undoped_conductivity_over_relaxation_time_1e18_per_ohm_m_s": {"600 K": 0.014, "900 K": 0.23}, "undoped_conductivity_over_relaxation_time_by_axis_1e18_per_ohm_m_s": {"best conducting": {"600 K": 0.02, "900 K": 0.36}, "second": {"600 K": 0.013, "900 K": 0.2}, "third": {"600 K": 0.0089, "900 K": 0.14}}, "undoped_carriers_of_each_sign_per_cm3": {"600 K": 4.3e+17, "900 K": 8.9e+18}, "fermi_level_below_the_valence_band_top_eV": {"300 K": [-0.14, -0.08, -0.01, 0.07], "600 K": [-0.33, -0.22, -0.1, 0.03], "900 K": [-0.39, -0.35, -0.21, -0.02]}, "conductivity_mass_in_electron_masses": {"300 K": [2.1, 2.1, 2.2, 2.8], "600 K": [3.2, 3.2, 3.3, 3.8], "900 K": [4.3, 4.3, 4.3, 4.8]}, "seebeck_mass_in_electron_masses": {"300 K": [3.9, 3.9, 4.0, 3.9], "600 K": [3.7, 3.7, 3.7, 3.6], "900 K": [3.5, 3.5, 3.5, 3.4]}, "highest_power_factor_over_relaxation_time_1e10_W_per_m_K2_s": {"300 K": 14, "600 K": 21, "900 K": 25}, "doping_at_that_power_factor_per_cm3": {"300 K": 5e+20, "600 K": 8e+20, "900 K": 1e+21}, "seebeck_coefficient_at_that_power_factor_microvolt_per_K": {"300 K": 160, "600 K": 182, "900 K": 206}, "gap_of_these_bands_eV": 0.73}, "structure": {"cell": {"a": 12.777, "b": 9, "c": 5.842, "beta": 105.59}, "sites": [["Cu", "4c", 0.25, 0.25, 0], ["P", "4e", 0, 0.7482, 0.25], ["Se", "8f", 0.0992, 0.3743, 0.0601], ["Se", "8f", 0.1354, 0.1288, 0.6717]], "relaxed_in": "r²SCAN+rVV10", "starting_structure": "a calculated one from the Alexandria database"}, "ground_state": {"method": "r²SCAN+rVV10", "program": "dft", "energy_above_hull_meV_per_atom": 45, "magnetic_order": "none"}, "notes_on_the_results": {"notes": ["The undoped crystal's own electrons and holes change the coefficient by 10 μV/K or more up to 10¹⁸ per cm³ at 600 K and up to 10²⁰ at 900 K, and the second set's often at heavier doping and lower temperature too. Those values, of which some even have their sign reversed, hang on the gap, and on giving electrons and holes the same relaxation time. r²SCAN usually makes a gap too narrow. HSE06 gives these bands a gap of 1.24 eV.", "The bands have a gap of 0.73 eV, against a gap of 0.75 eV without spin–orbit coupling.", "Within 0.3 eV of their top, the valence bands have maxima at a point near k = (0.83, 0, −0.56) (2 valleys), at a point near k = (0.4, 0, 0.33) (2 valleys, 0.17 eV lower), at a point near k = (0.42, 0.05, −0.54) (2 valleys, 0.26 eV lower) and at Γ (one valley, 0.28 eV lower). Here k is in the reciprocal axes of the conventional cell. Valleys with a barrier of under 15 meV between them count as one.", "The undoped values hang on the gap, and the coefficient above all on the assumption that electrons and holes have the same relaxation time. At 300 K the gap is too wide for the sums to give them.", "The highest power factor is sought among the dopings of 10¹⁷ to 10²¹ per cm³ that give the coefficient the carriers' own sign, and leave the Fermi level within 0.5 eV of the gap. At 900 K it is still rising at one of those limits.", "The remaining notes are on the crystal's structure and ground state.", "The crystal's relaxation began in space group P-1 with 12 atoms in the primitive cell, and ended within 0.03 Å of the higher symmetry of space group C2/c."]}, "run_times": {"this_property": ["r²SCAN single point (12 atoms, 36 k-points): 13 s on 4 vCPUs (AMD EPYC).", "r²SCAN single point (12 atoms, 140 k-points): 13 s on 16 vCPUs (AMD EPYC).", "r²SCAN single point with band energies, 3 runs (12 atoms, 72 k-points): from 10 s (bands at 15 k-points) to 19 s (bands at 197 k-points) on 16 vCPUs (AMD EPYC), summing to 43 s.", "r²SCAN+SOC single point with band energies, 5 runs (12 atoms, 60 k-points): from 37 s (bands at 71 k-points) to 99 s (bands at 133 k-points) on 16 vCPUs, summing to 4.8 min.", "BoltzTraP2, band interpolation and Boltzmann transport (12 atoms, 10 bands, 599 irreducible k-points): 7 s on 4 vCPUs (Intel Xeon).", "BoltzTraP2, band interpolation and search for valleys (12 atoms, 10 bands, 599 irreducible k-points): 5 s on 4 vCPUs (Intel Xeon).", "Together these used 93 vCPU-minutes."]}}